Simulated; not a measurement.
{"formula": "Zn2TcBr8", "space_group": "C2/m", "property": "band gap", "method": {"name": "HSE06, without phonons or spin–orbit coupling", "program": "dft", "known_error": "In our one test on a magnet of a 4d or 5d metal HSE06's gap was about 2 eV wider than the measured one, and in 44 magnetic insulators of 3d metals it missed by 0.7 eV on average."}, "notes": ["Whether the gap is direct is judged in the zone of the magnetic cell, which is twice as large as the crystal's primitive cell and folds its bands.", "The remaining notes are on the crystal's structure and ground state.", "r²SCAN+rVV10 can choose the wrong magnetic order, or give one to a crystal that really has none."], "values": {"band_gap_eV": 2.0, "gap_type": "indirect", "least_direct_gap_eV": 2.04}, "structure": {"cell": {"a": 13.535, "b": 7.512, "c": 6.252, "beta": 89.66}, "sites": [["Zn", "4i", 0.169, 0, 0.4127], ["Tc", "2a", 0, 0, 0], ["Br", "4i", 0.1643, 0, 0.8028], ["Br", "4i", 0.3333, 0, 0.3196], ["Br", "8j", 0.0685, 0.2369, 0.2435]], "relaxed_in": "r²SCAN+rVV10", "starting_structure": "a calculated one from the Alexandria database"}, "ground_state": {"method": "r²SCAN+rVV10", "program": "dft", "energy_above_hull_meV_per_atom": 62, "band_gap_eV": 1.22, "magnetic_order": "antiferromagnetic"}, "run_times": {"this_property": ["HSE06 single point with band energies (22 atoms, 18 k-points, bands at 8 k-points, spin-polarised): 76 s on 32 vCPUs (Intel Xeon)."]}}